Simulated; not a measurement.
{"material": "amorphous In₂O₃", "defect": "interstitial Cu", "method": "These results are calculated by density functional theory, in the hybrid HSE06 unless a key names another functional. The film is modelled by 6 periodic cells, with no surface, which were chosen from 8 for a low energy and a wide gap. First the learned potential PET-MAD-S 1.6 quenched them from the melt at about 60 K/ps, with springs to keep hot anions from pairing. r²SCAN then aged each by keeping whichever of over 100 local disturbances lowered it, and r²SCAN+rVV10 relaxed it to zero stress. Plain r²SCAN then relaxed its atoms once more. Each site is a random hollow of a cell. The film only relaxes about the defect, and isn't melted or annealed with it, so an impurity that was there during growth may be bonded otherwise. The search can move the defect by a bond or more, and to another place at each charge. Our plane-wave PAW DFT code relaxed each charge at fixed volume and spin, first in r²SCAN (500 eV) from distorted starts and from the neighbouring charges' structures, and then in HSE06 (450 eV) from the best of those, at the k-point (¼, ¼, ¼), with Γ too for the band edges. Spin–orbit coupling and zero-point motion are left out. Charged cells have Kumagai and Oba's correction, and vertical levels that of Gake et al., both in our own code, with the film's dielectric constants from perturbation theory in r²SCAN, at Γ in one to three of its cells.", "known_error": "In our tests, mostly on vacancies, H and main-group guests in oxides and nitrides, a site's thermodynamic level in HSE06 moved by 0.05 eV in VASP at the same structures (root mean square), by 0.2 in a cell four times as large, and by 0.2 with 60% more starts, which moved a mean of six sites by 0.1. Most hardly moved, and a few by 1 eV or more. Those starts moved HSE06's vertical levels by 0.4 eV, and formation energies in both HSE06 and r²SCAN by 0.2, apart from two sites in Si₃N₄. Where we compared them, HSE06's gaps of such cells lay from about 1.5 eV under measured ones (SiO₂ and AlN) to about 1 over (Nb₂O₅), so whether a level near an edge is in a real film's gap isn't settled.", "check_against_measurements": "In HSE06, eleven vertical levels in amorphous oxides were 0.9 eV from measured absorption, photoemission and detrapping energies (root mean square), which misses our bar of 0.6, though an absorption also has the attraction that these leave out. The error in a change was 1.2 eV, against 2.1 for predicting none. HSE06's thermodynamic levels in two silicate glasses failed against redox potentials in melts: under 80% of pairs were in order, and changes were worse than predicting none. A melt compensates each charge and these cells don't, and the errors follow the defect's charge, by about 1 eV for each unit.", "definitions": "A level is the Fermi level at which two relaxed charges are equal in energy, whatever barrier lies between them. A vertical level keeps the atoms of its first charge, and has no attraction between electron and hole. Each method's edges are its own highest filled and lowest empty levels of the same cell with nothing added. They can be tail states, and they and the film's own traps can lie on the miscoordinated atoms that a fast quench leaves. U is the level at which a charge gains an electron less that at which it loses one. It is given only at sites where every carrier is on or beside the defect, and the spin on the Cu changes in both steps with no bond between anions made or broken, so its mean needn't be the difference of the mean levels. A carrier counts as spread if under about half of it lies in a sphere of 15 atoms' volume. So small a cell can't hold a shallow, hydrogen-like state. A state with no unpaired electron is spin-restricted. Each method has its own state of each charge, which is the lowest that it found, except that one with a spread carrier has to be 0.7 eV lower to count, and one with a carrier trapped elsewhere 0.5 eV. Charges that weren't tried can be lower, as the film itself can trap further carriers. A bond is any contact within 0.45 Å of the covalent radii's sum that no third atom bridges at over 80°. Formation energies have the Fermi level at the method's own valence edge, and exchange atoms with fcc Cu. They leave out what the glass itself gained, where undoing the defect shows a gain. If the Cu held all the change, its formal valence would be the charge. An atom's spin or share is that in its Voronoi cell.", "charges_tried": ["+3", "+2", "+1", "0", "−1"], "site": "3 of 6", "place_angstrom": [2.35, 0.41, 7.07], "the_host_cells_atoms_by_number_of_bonds_in_r2scan": {"In": {"5": 12, "6": 27, "7": 3}, "O": {"3": 9, "4": 54}}, "structure_before_relaxing_made_from_the_r2scan_host": {"lattice_angstrom": [[11.157, -0.24, 0.018], [-0.244, 11.034, -0.193], [0.017, -0.194, 11.084]], "positions_angstrom": {"In1": [0.47, 8.95, 3.51], "In2": [3.55, 8.64, 10.26], "In3": [1.09, 5.48, 7.4], "In4": [9.21, 4.5, 9.95], "In5": [7.95, 6.46, 6.85], "In6": [1.01, 10.67, 9.83], "In7": [0.74, 6.39, 1.38], "In8": [0.86, 4.03, 4.41], "In9": [8.56, 1.21, 9.35], "In10": [11.67, 1.39, 7.48], "In11": [6.11, 6.5, 10.21], "In12": [6.25, 3.25, 8.93], "In13": [3.61, 3.58, 2.26], "In14": [5.99, 6.28, 3.59], "In15": [4.14, 3.35, 5.49], "In16": [9.55, 10.64, 0.84], "In17": [5.46, 0.88, 3.47], "In18": [9.49, 3.65, 6.98], "In19": [9.84, 6.18, 4.03], "In20": [6.58, 3.97, 1.04], "In21": [2.51, 0.36, 5.22], "In22": [7.52, 0.49, 6.23], "In23": [6.46, 9.7, 0.56], "In24": [8.75, 7.3, 1.02], "In25": [5.17, 8.95, 5.55], "In26": [7.95, 8.87, 3.91], "In27": [1.12, 2.9, 10.88], "In28": [4.37, 0.89, 0.36], "In29": [7.74, 9.24, 8.67], "In30": [1.61, 0.7, 2.09], "In31": [5.0, 0.0, 8.32], "In32": [10.63, 7.41, 9.22], "In33": [3.22, 5.49, 10.63], "In34": [4.6, 6.03, 7.37], "In35": [2.7, 6.57, 4.72], "In36": [7.37, 3.56, 4.64], "In37": [2.17, 9.01, 7.15], "In38": [3.51, 8.71, 2.14], "In39": [9.76, 3.06, 2.04], "In40": [10.11, 0.87, 4.12], "In41": [3.2, 2.87, 8.47], "In42": [10.21, 9.56, 6.38], "O43": [4.48, 7.74, 3.77], "O44": [10.48, 7.41, 2.28], "O45": [2.34, 7.29, 11.41], "O46": [11.59, 2.15, 3.17], "O47": [0.45, 10.48, 7.79], "O48": [2.77, 2.06, 6.6], "O49": [2.87, 4.49, 3.97], "O50": [7.67, 5.64, 0.16], "O51": [9.03, -0.25, 7.83], "O52": [0.63, 6.06, 5.23], "O53": [3.76, 10.48, 6.22], "O54": [8.0, 10.67, 10.46], "O55": [8.98, 1.17, 2.35], "O56": [1.64, 1.67, 9.26], "O57": [5.71, 4.85, 5.12], "O58": [0.26, 1.12, 0.41], "O59": [8.79, 10.46, 4.99], "O60": [6.82, 1.4, 8.03], "O61": [1.27, 7.44, 8.21], "O62": [9.19, 7.98, 7.71], "O63": [7.86, 4.43, 8.14], "O64": [9.8, 8.12, 4.79], "O65": [3.57, 1.82, 3.9], "O66": [5.04, 8.04, 0.63], "O67": [2.92, 9.96, 8.8], "O68": [5.2, 10.19, 10.09], "O69": [8.83, 2.22, 5.49], "O70": [5.4, 2.26, 1.7], "O71": [1.91, 7.46, 2.98], "O72": [3.68, 7.68, 6.34], "O73": [5.12, 5.07, 2.12], "O74": [2.73, 2.16, 1.0], "O75": [2.94, 5.16, 6.44], "O76": [2.05, 4.72, 1.01], "O77": [7.92, 3.87, 2.69], "O78": [4.59, 1.72, 9.54], "O79": [6.85, 7.59, 5.31], "O80": [4.83, 3.87, 7.57], "O81": [2.47, 10.46, 0.33], "O82": [7.9, 6.83, 2.96], "O83": [4.1, 6.83, 9.28], "O84": [-0.35, 10.62, 2.59], "O85": [10.3, 5.34, 8.24], "O86": [6.23, 9.78, 7.26], "O87": [6.24, 10.34, 4.36], "O88": [10.07, 2.36, 8.57], "O89": [10.81, 4.73, 2.88], "O90": [7.68, 2.82, 10.48], "O91": [2.0, 4.4, 9.26], "O92": [10.4, 3.61, 0.18], "O93": [8.73, 5.08, 5.48], "O94": [10.6, 9.11, 10.46], "O95": [0.36, 3.59, 6.43], "O96": [6.38, 6.82, 8.09], "O97": [7.57, 8.02, 10.38], "O98": [6.04, 2.02, 5.14], "O99": [8.12, 9.28, 1.8], "O100": [5.14, -0.52, 1.96], "O101": [1.11, 9.32, 5.44], "O102": [5.18, 4.52, 10.42], "O103": [0.42, 0.77, 5.58], "O104": [10.32, 6.18, 10.9], "O105": [2.32, 10.29, 3.16], "Cu106": [2.35, 0.41, 7.07]}}, "gap_in_hse06_ev": 2.2, "gap_in_r2scan_ev": 1.2, "levels": [{"charges": "+3/+2", "above_valence_edge_in_hse06_ev": 0.67, "below_conduction_edge_in_hse06_ev": 1.53, "above_valence_edge_in_r2scan_ev": 0.41}, {"charges": "+2/+1", "above_valence_edge_in_hse06_ev": 2.08, "below_conduction_edge_in_hse06_ev": 0.12, "above_valence_edge_in_r2scan_ev": 1.27}, {"charges": "+1/0", "above_valence_edge_in_hse06_ev": null, "below_conduction_edge_in_hse06_ev": null, "notes_on_hse06": ["Here there is no value, as a carrier is spread over the cell at charge 0."]}, {"charges": "0/−1", "above_valence_edge_in_hse06_ev": null, "below_conduction_edge_in_hse06_ev": null, "notes_on_hse06": ["Here there is no value, as a carrier is spread over the cell at charge 0 and −1."]}], "vertical_levels": [{"from_charge": "+3", "to_charge": "+2", "above_valence_edge_in_hse06_ev": 1.72, "below_conduction_edge_in_hse06_ev": 0.48}, {"from_charge": "+2", "to_charge": "+3", "above_valence_edge_in_hse06_ev": -0.26, "below_conduction_edge_in_hse06_ev": 2.46, "notes_on_hse06": ["Here it lies within the valence band."]}, {"from_charge": "+1", "to_charge": "+2", "above_valence_edge_in_hse06_ev": 0.44, "below_conduction_edge_in_hse06_ev": 1.76}], "u_by_charge_in_hse06_ev": {"+2": 1.41}, "states_in_hse06": [{"charge": "+3", "unpaired_electrons": 0, "carriers": "on or beside the defect", "lowest_of_the_charges_tried_at_fermi_levels": "below 0.67 eV", "formation_energy_in_r2scan_ev": -1.92, "correction_included_in_hse06_ev": 1.47, "bonds_of_the_added_Cu": "O at 1.79, O at 1.82, O at 1.83, O at 1.86 Å", "other_minima": [{"uncorrected_energy_over_this_in_hse06_ev": 0.35, "unpaired_electrons": 2}], "unpaired_electrons_tried_in_either_method": [0, 2], "starts": {"HSE06": 2, "r²SCAN": 20}, "largest_force_ev_per_angstrom": 0.006, "relaxed_positions_of_atoms_that_moved_over_0.15_angstrom": {"In2": [3.08, 8.51, 9.92], "In3": [1.26, 5.43, 7.6], "In4": [9.45, 4.55, 10.03], "In5": [7.83, 6.84, 6.57], "In6": [0.4, 10.74, 9.52], "In8": [0.88, 3.57, 4.43], "In9": [8.93, 1.32, 9.41], "In10": [11.56, 1.74, 7.41], "In11": [6.59, 6.13, 9.81], "In12": [6.5, 3.14, 8.99], "In13": [3.54, 3.42, 2.31], "In14": [5.84, 6.44, 3.33], "In15": [4.29, 3.4, 5.52], "In16": [9.15, 10.81, 0.83], "In18": [9.45, 3.98, 7.02], "In19": [9.56, 6.16, 3.85], "In21": [2.4, 0.41, 4.8], "In22": [7.45, 0.7, 6.09], "In23": [6.1, 9.26, 0.72], "In26": [7.94, 9.02, 3.86], "In27": [1.2, 3.09, 10.97], "In28": [4.18, 0.72, 0.37], "In29": [8.13, 9.23, 9.02], "In30": [1.27, 0.54, 1.68], "In31": [5.65, -0.18, 8.76], "In32": [10.82, 7.43, 9.1], "In33": [4.0, 5.8, 11.49], "In34": [4.49, 6.03, 7.65], "In35": [2.75, 6.42, 4.78], "In37": [1.98, 8.52, 6.9], "In38": [3.37, 8.64, 2.3], "In41": [3.45, 2.87, 8.58], "O43": [4.28, 7.74, 3.98], "O45": [2.52, 7.46, 11.66], "O46": [11.57, 2.03, 2.82], "O47": [0.41, 9.32, 8.0], "O48": [3.0, 2.0, 6.65], "O49": [2.76, 4.38, 4.05], "O50": [7.88, 5.59, 0.2], "O51": [10.21, 0.15, 8.09], "O52": [1.09, 6.84, 5.96], "O53": [3.78, 10.72, 5.81], "O54": [7.69, 10.83, 10.26], "O55": [8.86, 1.29, 2.41], "O56": [1.89, 1.08, 8.62], "O57": [5.68, 4.9, 4.84], "O58": [-0.11, 1.32, 0.05], "O59": [8.86, 10.58, 5.14], "O60": [7.19, 1.37, 8.08], "O61": [1.79, 7.25, 8.75], "O63": [7.92, 4.6, 8.43], "O66": [5.15, 7.56, 1.44], "O67": [3.3, 9.89, 8.15], "O68": [4.87, 9.81, 10.29], "O69": [8.83, 2.4, 5.57], "O70": [5.34, 2.14, 1.64], "O71": [1.76, 7.35, 3.11], "O72": [3.84, 7.67, 6.51], "O73": [4.99, 4.93, 2.01], "O74": [2.6, 2.07, 0.92], "O75": [3.08, 5.0, 6.57], "O76": [2.28, 4.83, 1.0], "O78": [4.75, 1.53, 9.59], "O79": [6.77, 7.79, 5.1], "O80": [5.05, 3.8, 7.64], "O81": [2.04, 10.51, -0.21], "O82": [7.83, 6.92, 2.87], "O83": [4.41, 6.76, 9.66], "O84": [-0.61, 10.56, 2.46], "O85": [10.44, 5.51, 8.27], "O86": [6.59, 9.85, 7.26], "O88": [10.18, 2.8, 8.7], "O89": [10.73, 4.56, 3.4], "O90": [7.94, 2.77, 10.6], "O91": [1.84, 3.9, 9.16], "O92": [10.68, 4.06, 0.5], "O93": [8.62, 5.25, 5.54], "O94": [9.97, 9.23, 10.32], "O95": [0.33, 3.88, 6.41], "O96": [6.35, 6.83, 7.9], "O97": [7.39, 7.95, 10.48], "O99": [7.91, 9.37, 1.77], "O100": [4.88, -0.62, 2.01], "O101": [0.97, 9.77, 5.39], "O102": [5.45, 4.36, 10.42], "O103": [0.61, 1.46, 5.33], "O104": [10.46, 6.41, 10.84], "O105": [2.03, 10.26, 2.86], "Cu106": [3.12, 0.35, 7.44]}}, {"charge": "+2", "unpaired_electrons": 1, "carriers": "on or beside the defect", "lowest_of_the_charges_tried_at_fermi_levels": "above 0.67 eV and below 2.08 eV", "formation_energy_in_r2scan_ev": -1.51, "correction_included_in_hse06_ev": 0.74, "bonds_of_the_added_Cu": "O at 1.88, O at 1.93, O at 1.93, O at 1.99 Å", "atoms_with_most_spin": [{"atom": "Cu106", "spin": 0.66}, {"atom": "O53", "spin": 0.1, "from_the_added_atom_angstrom": 1.9, "bonds": "Cu at 1.93, In at 2.09, In at 2.11 Å"}], "unpaired_electrons_tried_in_either_method": [1], "starts": {"HSE06": 1, "r²SCAN": 16}, "largest_force_ev_per_angstrom": 0.043, "relaxed_positions_of_atoms_that_moved_over_0.15_angstrom": {"In2": [3.11, 8.53, 9.91], "In3": [1.26, 5.45, 7.59], "In4": [9.45, 4.56, 10.04], "In5": [7.84, 6.89, 6.55], "In6": [0.42, 10.77, 9.53], "In7": [0.85, 6.43, 1.28], "In8": [0.89, 3.57, 4.45], "In9": [8.88, 1.34, 9.4], "In10": [11.5, 1.73, 7.39], "In11": [6.62, 6.13, 9.79], "In12": [6.44, 3.13, 9.0], "In13": [3.54, 3.43, 2.3], "In14": [5.84, 6.45, 3.31], "In15": [4.28, 3.41, 5.52], "In16": [9.17, 10.82, 0.83], "In18": [9.43, 4.01, 7.04], "In19": [9.55, 6.16, 3.84], "In21": [2.42, 0.43, 4.82], "In22": [7.46, 0.7, 6.1], "In23": [6.12, 9.27, 0.71], "In26": [7.95, 9.04, 3.85], "In27": [1.22, 3.1, 10.93], "In28": [4.2, 0.75, 0.36], "In29": [8.14, 9.28, 9.0], "In30": [1.3, 0.55, 1.69], "In31": [5.57, -0.21, 8.7], "In32": [10.83, 7.45, 9.1], "In33": [4.02, 5.8, 11.47], "In34": [4.49, 6.03, 7.65], "In35": [2.75, 6.43, 4.78], "In37": [2.02, 8.55, 6.9], "In38": [3.38, 8.66, 2.28], "In41": [3.39, 2.84, 8.51], "O43": [4.28, 7.74, 3.94], "O45": [2.54, 7.48, 11.65], "O46": [11.58, 2.04, 2.83], "O47": [0.43, 9.35, 8.0], "O48": [3.01, 2.05, 6.57], "O49": [2.75, 4.4, 4.04], "O50": [7.9, 5.61, 0.2], "O51": [10.13, 0.13, 8.09], "O52": [1.09, 6.89, 5.96], "O53": [3.76, 10.61, 5.71], "O54": [7.74, 10.84, 10.29], "O55": [8.87, 1.3, 2.42], "O56": [1.79, 1.18, 8.66], "O57": [5.68, 4.9, 4.82], "O58": [-0.1, 1.32, 0.08], "O59": [8.87, 10.59, 5.14], "O60": [7.15, 1.38, 8.08], "O61": [1.78, 7.25, 8.74], "O63": [7.91, 4.58, 8.46], "O66": [5.17, 7.57, 1.41], "O67": [3.34, 9.81, 8.2], "O68": [4.91, 9.86, 10.3], "O69": [8.82, 2.41, 5.6], "O71": [1.76, 7.36, 3.11], "O72": [3.85, 7.64, 6.47], "O73": [5.0, 4.94, 2.01], "O74": [2.61, 2.1, 0.9], "O75": [3.06, 5.02, 6.55], "O76": [2.28, 4.85, 1.0], "O78": [4.72, 1.54, 9.55], "O79": [6.76, 7.8, 5.07], "O80": [5.03, 3.84, 7.65], "O81": [2.06, 10.53, -0.2], "O82": [7.83, 6.93, 2.85], "O83": [4.43, 6.78, 9.65], "O84": [-0.6, 10.56, 2.46], "O85": [10.43, 5.53, 8.27], "O86": [6.6, 9.86, 7.25], "O88": [10.16, 2.81, 8.71], "O89": [10.73, 4.56, 3.41], "O90": [7.93, 2.77, 10.61], "O91": [1.88, 4.0, 9.18], "O92": [10.69, 4.04, 0.49], "O93": [8.61, 5.27, 5.54], "O94": [10.0, 9.22, 10.31], "O95": [0.31, 3.89, 6.42], "O96": [6.36, 6.82, 7.88], "O97": [7.41, 7.96, 10.45], "O99": [7.94, 9.38, 1.76], "O100": [4.89, -0.61, 2.01], "O101": [0.94, 9.79, 5.38], "O102": [5.47, 4.39, 10.45], "O103": [0.6, 1.47, 5.32], "O104": [10.49, 6.41, 10.84], "O105": [2.03, 10.27, 2.86], "Cu106": [3.11, 0.33, 7.44]}}, {"charge": "+1", "unpaired_electrons": 0, "carriers": "on or beside the defect", "lowest_of_the_charges_tried_at_fermi_levels": "above 2.08 eV", "formation_energy_in_r2scan_ev": -0.24, "correction_included_in_hse06_ev": 0.26, "bonds_of_the_added_Cu": "O at 1.82, O at 1.86, In at 2.72 Å", "other_minima": [{"uncorrected_energy_over_this_in_hse06_ev": 0.54, "unpaired_electrons": 2, "carriers": "some away from the defect"}], "unpaired_electrons_tried_in_either_method": [0, 2], "starts": {"HSE06": 2, "r²SCAN": 17}, "largest_force_ev_per_angstrom": 0.026, "relaxed_positions_of_atoms_that_moved_over_0.15_angstrom": {"In1": [0.31, 8.9, 3.5], "In2": [3.11, 8.58, 9.89], "In3": [1.3, 5.47, 7.58], "In4": [9.48, 4.56, 10.0], "In5": [7.87, 6.85, 6.52], "In6": [0.38, 10.81, 9.55], "In7": [0.87, 6.45, 1.28], "In8": [0.88, 3.58, 4.42], "In9": [8.92, 1.34, 9.42], "In10": [11.59, 1.77, 7.42], "In11": [6.62, 6.12, 9.78], "In12": [6.47, 3.13, 8.98], "In13": [3.52, 3.42, 2.31], "In14": [5.85, 6.4, 3.27], "In16": [9.08, 10.82, 0.88], "In17": [5.27, 0.7, 3.63], "In18": [9.44, 4.0, 6.99], "In19": [9.51, 6.12, 3.77], "In20": [6.6, 3.77, 1.04], "In21": [2.34, 0.4, 4.84], "In22": [7.47, 0.65, 6.11], "In23": [6.08, 9.25, 0.7], "In24": [8.81, 7.41, 0.87], "In26": [8.0, 9.0, 3.84], "In27": [1.3, 3.14, 10.77], "In28": [4.17, 0.76, 0.42], "In29": [8.14, 9.25, 8.99], "In30": [1.2, 0.57, 1.69], "In31": [5.61, -0.16, 8.75], "In32": [10.86, 7.47, 9.11], "In33": [4.0, 5.8, 11.43], "In34": [4.49, 6.02, 7.64], "In35": [2.76, 6.44, 4.77], "In37": [2.04, 8.57, 6.9], "In38": [3.35, 8.66, 2.3], "In41": [3.41, 2.8, 8.58], "O43": [4.3, 7.66, 3.91], "O45": [2.55, 7.5, 11.64], "O46": [11.52, 2.02, 2.87], "O47": [0.47, 9.41, 8.01], "O48": [2.91, 2.01, 6.68], "O49": [2.7, 4.45, 3.98], "O50": [7.94, 5.61, 0.16], "O51": [10.21, 0.16, 8.14], "O52": [1.11, 6.9, 5.98], "O53": [3.94, 10.58, 5.05], "O54": [7.71, 10.82, 10.26], "O55": [8.81, 1.32, 2.45], "O57": [5.67, 4.83, 4.76], "O58": [-0.28, 1.18, 0.18], "O59": [8.92, 10.56, 5.21], "O60": [7.2, 1.38, 8.08], "O61": [1.8, 7.32, 8.73], "O62": [9.13, 8.1, 7.62], "O63": [7.93, 4.58, 8.43], "O66": [5.16, 7.54, 1.39], "O67": [3.43, 9.83, 8.08], "O68": [4.88, 9.87, 10.31], "O69": [8.82, 2.38, 5.54], "O70": [5.28, 2.12, 1.72], "O71": [1.75, 7.39, 3.11], "O72": [3.87, 7.65, 6.45], "O73": [4.99, 4.92, 1.96], "O74": [2.54, 2.09, 0.94], "O75": [3.1, 5.04, 6.48], "O76": [2.28, 4.86, 0.98], "O78": [4.79, 1.58, 9.66], "O79": [6.79, 7.76, 5.05], "O80": [5.02, 3.8, 7.64], "O81": [2.04, 10.54, -0.25], "O82": [7.83, 6.92, 2.8], "O83": [4.45, 6.8, 9.63], "O84": [-0.7, 10.55, 2.53], "O85": [10.45, 5.56, 8.24], "O86": [6.6, 9.86, 7.25], "O87": [6.48, 10.42, 4.3], "O88": [10.14, 2.84, 8.66], "O89": [10.74, 4.56, 3.32], "O90": [7.91, 2.75, 10.62], "O91": [2.14, 4.28, 9.19], "O92": [10.7, 3.91, 0.38], "O93": [8.6, 5.22, 5.49], "O94": [9.97, 9.12, 10.28], "O95": [0.33, 3.91, 6.4], "O96": [6.38, 6.78, 7.84], "O97": [7.37, 7.96, 10.43], "O99": [7.91, 9.33, 1.73], "O100": [4.85, -0.65, 2.03], "O101": [0.96, 9.75, 5.38], "O102": [5.49, 4.4, 10.42], "O103": [0.56, 1.46, 5.37], "O104": [10.55, 6.35, 10.83], "O105": [1.95, 10.29, 2.81], "Cu106": [3.32, 0.34, 7.38]}}, {"charge": "0", "unpaired_electrons": 1, "carriers": "some spread over the cell", "bonds_of_the_added_Cu": "O at 1.83, O at 1.87, O at 2.39 Å", "atoms_with_most_spin": [{"atom": "Cu106", "spin": 0.03}], "unpaired_electrons_tried_in_either_method": [1], "starts": {"HSE06": 2, "r²SCAN": 17}, "largest_force_ev_per_angstrom": 0.02, "relaxed_positions_of_atoms_that_moved_over_0.15_angstrom": {"In1": [0.31, 8.9, 3.5], "In2": [3.1, 8.58, 9.89], "In3": [1.29, 5.48, 7.58], "In4": [9.48, 4.57, 10.0], "In5": [7.88, 6.87, 6.52], "In6": [0.38, 10.82, 9.54], "In7": [0.86, 6.43, 1.29], "In8": [0.88, 3.59, 4.41], "In9": [8.93, 1.34, 9.43], "In10": [11.59, 1.77, 7.42], "In11": [6.62, 6.13, 9.77], "In12": [6.47, 3.13, 8.98], "In13": [3.53, 3.43, 2.3], "In14": [5.85, 6.41, 3.27], "In16": [9.07, 10.84, 0.87], "In17": [5.27, 0.71, 3.62], "In18": [9.44, 4.0, 7.0], "In19": [9.5, 6.12, 3.76], "In20": [6.61, 3.78, 1.04], "In21": [2.34, 0.41, 4.83], "In22": [7.47, 0.66, 6.11], "In23": [6.08, 9.26, 0.7], "In24": [8.81, 7.42, 0.86], "In26": [8.0, 9.01, 3.83], "In27": [1.3, 3.14, 10.77], "In28": [4.17, 0.77, 0.42], "In29": [8.13, 9.26, 8.99], "In30": [1.2, 0.57, 1.68], "In31": [5.61, -0.16, 8.74], "In32": [10.85, 7.47, 9.11], "In33": [4.0, 5.81, 11.42], "In34": [4.49, 6.03, 7.64], "In37": [2.04, 8.58, 6.9], "In38": [3.34, 8.66, 2.29], "In41": [3.41, 2.8, 8.58], "O43": [4.29, 7.68, 3.91], "O45": [2.54, 7.5, 11.64], "O46": [11.52, 2.02, 2.86], "O47": [0.47, 9.42, 8.01], "O48": [2.91, 2.03, 6.66], "O49": [2.7, 4.45, 3.98], "O50": [7.94, 5.62, 0.16], "O51": [10.21, 0.17, 8.13], "O52": [1.11, 6.91, 5.98], "O53": [3.93, 10.6, 5.06], "O54": [7.69, 10.83, 10.27], "O55": [8.8, 1.34, 2.45], "O57": [5.67, 4.84, 4.76], "O58": [-0.29, 1.2, 0.17], "O59": [8.92, 10.56, 5.21], "O60": [7.2, 1.38, 8.09], "O61": [1.8, 7.32, 8.73], "O62": [9.13, 8.1, 7.63], "O63": [7.92, 4.58, 8.43], "O66": [5.15, 7.55, 1.39], "O67": [3.42, 9.84, 8.08], "O68": [4.87, 9.88, 10.31], "O69": [8.82, 2.38, 5.54], "O70": [5.3, 2.13, 1.73], "O71": [1.74, 7.39, 3.11], "O72": [3.87, 7.66, 6.45], "O73": [4.99, 4.93, 1.97], "O74": [2.55, 2.1, 0.93], "O75": [3.09, 5.05, 6.47], "O76": [2.29, 4.86, 0.98], "O77": [7.96, 4.02, 2.64], "O78": [4.79, 1.59, 9.66], "O79": [6.78, 7.76, 5.04], "O80": [5.02, 3.81, 7.64], "O81": [2.03, 10.55, -0.24], "O82": [7.82, 6.93, 2.79], "O83": [4.45, 6.81, 9.62], "O84": [-0.7, 10.56, 2.53], "O85": [10.44, 5.56, 8.23], "O86": [6.59, 9.87, 7.24], "O87": [6.47, 10.43, 4.29], "O88": [10.14, 2.84, 8.67], "O89": [10.77, 4.59, 3.3], "O90": [7.92, 2.76, 10.63], "O91": [2.14, 4.29, 9.19], "O92": [10.72, 3.94, 0.39], "O93": [8.6, 5.23, 5.49], "O94": [9.96, 9.14, 10.28], "O95": [0.33, 3.92, 6.4], "O96": [6.38, 6.79, 7.83], "O97": [7.37, 7.96, 10.43], "O99": [7.9, 9.34, 1.73], "O100": [4.85, -0.64, 2.03], "O101": [0.96, 9.75, 5.37], "O102": [5.49, 4.4, 10.43], "O103": [0.56, 1.47, 5.36], "O104": [10.55, 6.37, 10.83], "O105": [1.95, 10.29, 2.81], "Cu106": [3.34, 0.35, 7.35]}}, {"charge": "−1", "unpaired_electrons": 0, "carriers": "some spread over the cell", "bonds_of_the_added_Cu": "O at 1.84, O at 1.88, O at 2.38, In at 2.71 Å", "unpaired_electrons_tried_in_either_method": [0], "starts": {"HSE06": 2, "r²SCAN": 18}, "largest_force_ev_per_angstrom": 0.024, "relaxed_positions_of_atoms_that_moved_over_0.15_angstrom": {"In1": [0.3, 8.9, 3.5], "In2": [3.1, 8.58, 9.89], "In3": [1.29, 5.48, 7.58], "In4": [9.48, 4.57, 10.0], "In5": [7.89, 6.88, 6.51], "In6": [0.37, 10.83, 9.55], "In8": [0.88, 3.59, 4.4], "In9": [8.93, 1.34, 9.44], "In10": [11.6, 1.78, 7.42], "In11": [6.63, 6.12, 9.76], "In12": [6.47, 3.13, 8.99], "In13": [3.53, 3.43, 2.3], "In14": [5.85, 6.42, 3.27], "In16": [9.06, 10.85, 0.88], "In17": [5.27, 0.72, 3.62], "In18": [9.43, 4.0, 7.0], "In19": [9.49, 6.11, 3.75], "In20": [6.62, 3.79, 1.05], "In21": [2.33, 0.41, 4.82], "In22": [7.46, 0.66, 6.11], "In23": [6.08, 9.26, 0.7], "In24": [8.81, 7.43, 0.86], "In26": [8.0, 9.02, 3.83], "In27": [1.3, 3.14, 10.77], "In28": [4.17, 0.77, 0.42], "In29": [8.12, 9.26, 8.99], "In30": [1.19, 0.57, 1.68], "In31": [5.61, -0.16, 8.75], "In32": [10.85, 7.48, 9.11], "In33": [4.0, 5.8, 11.42], "In34": [4.49, 6.03, 7.63], "In37": [2.04, 8.58, 6.9], "In38": [3.33, 8.66, 2.29], "In41": [3.41, 2.8, 8.58], "O43": [4.29, 7.69, 3.9], "O45": [2.53, 7.48, 11.64], "O46": [11.51, 2.03, 2.86], "O47": [0.47, 9.42, 8.01], "O49": [2.71, 4.45, 3.98], "O50": [7.94, 5.62, 0.16], "O51": [10.22, 0.18, 8.13], "O52": [1.11, 6.91, 5.98], "O53": [3.93, 10.6, 5.05], "O54": [7.67, 10.83, 10.27], "O55": [8.79, 1.35, 2.45], "O57": [5.67, 4.85, 4.76], "O58": [-0.3, 1.21, 0.16], "O59": [8.91, 10.56, 5.21], "O60": [7.21, 1.38, 8.09], "O61": [1.8, 7.32, 8.73], "O62": [9.14, 8.11, 7.63], "O63": [7.92, 4.58, 8.44], "O66": [5.14, 7.55, 1.38], "O67": [3.42, 9.84, 8.08], "O68": [4.86, 9.87, 10.31], "O69": [8.82, 2.38, 5.54], "O70": [5.3, 2.13, 1.73], "O71": [1.73, 7.38, 3.11], "O72": [3.87, 7.66, 6.45], "O73": [5.0, 4.93, 1.97], "O74": [2.55, 2.09, 0.94], "O75": [3.09, 5.05, 6.47], "O76": [2.3, 4.85, 0.98], "O77": [7.97, 4.04, 2.65], "O78": [4.79, 1.59, 9.66], "O79": [6.78, 7.76, 5.03], "O80": [5.02, 3.81, 7.64], "O81": [2.01, 10.54, -0.24], "O82": [7.82, 6.93, 2.79], "O83": [4.45, 6.81, 9.62], "O84": [-0.71, 10.57, 2.53], "O85": [10.44, 5.57, 8.23], "O86": [6.58, 9.87, 7.22], "O87": [6.47, 10.44, 4.28], "O88": [10.14, 2.85, 8.67], "O89": [10.79, 4.61, 3.27], "O90": [7.93, 2.76, 10.63], "O91": [2.14, 4.3, 9.19], "O92": [10.73, 3.95, 0.39], "O93": [8.6, 5.23, 5.48], "O94": [9.95, 9.14, 10.29], "O95": [0.32, 3.93, 6.39], "O96": [6.39, 6.79, 7.82], "O97": [7.36, 7.96, 10.42], "O99": [7.9, 9.34, 1.73], "O100": [4.84, -0.64, 2.03], "O101": [0.95, 9.75, 5.37], "O102": [5.49, 4.4, 10.43], "O103": [0.56, 1.47, 5.35], "O104": [10.55, 6.37, 10.83], "O105": [1.94, 10.28, 2.8], "Cu106": [3.34, 0.35, 7.33]}}]}